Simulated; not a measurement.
{"formula": "NaLiHg2Cl6", "space_group": "R-3", "property": "spin–orbit splittings at the band edges", "method": {"name": "r²SCAN with spin–orbit coupling", "program": "dft", "known_error": "In our tests on 11 semiconductors with no atom heavier than tellurium, r²SCAN's split-off energies were typically 5% under the measured ones (in Carrier and Wei, arXiv:cond-mat/0403409), while its gaps are usually too narrow, and its spin splittings have had only one test against measurement (Sakano et al., arXiv:1205.3005)."}, "notes": ["The bands, and so the gap, were made self-consistent with spin–orbit coupling, with no atom moved.", "The crystal has an inversion, which with time reversal keeps every level twofold, so no band's spins are split.", "The remaining notes are on the crystal's structure and ground state.", "The gap of a halide in r²SCAN+rVV10 is typically 25 to 35% too narrow, by our tests."], "structure": {"cell": {"a": 6.758, "c": 17.691}, "sites": [["Na", "3a", 0, 0, 0], ["Li", "3b", 0, 0, 0.5], ["Hg", "6c", 0, 0, 0.2504], ["Cl", "18f", 0.0169, 0.37, 0.2483]], "relaxed_in": "r²SCAN+rVV10", "starting_structure": "a calculated one from the Alexandria database"}, "values": {"r²SCAN_gap_without_the_coupling_eV": 3.12, "r²SCAN_gap_with_the_coupling_eV": 3.08, "valence_top_at": "Γ", "conduction_bottom_at": "Γ", "valence_spin_splitting_meV": 0, "valence_spin_splitting_coefficient_α_eV_Å": 0, "conduction_spin_splitting_meV": 0, "conduction_spin_splitting_coefficient_α_eV_Å": 0}, "ground_state": {"method": "r²SCAN+rVV10", "program": "dft", "energy_above_hull_meV_per_atom": 30, "magnetic_order": "none"}, "notes_on_the_results": {"notes": ["Without the coupling, neither edge is a threefold level that lies clear of the other bands, so no split-off energy is given."]}, "run_times": {"this_property": ["r²SCAN single point, 2 runs (10 atoms): 8 s (50 k-points) and 16 s (196 k-points) on 4 vCPUs (Intel Xeon).", "r²SCAN single point with band energies, 4 runs (10 atoms, 50 k-points): from 10 s (bands at 15 k-points) to 22 s (bands at 40 k-points) on 4 vCPUs (Intel Xeon), summing to 55 s.", "r²SCAN+SOC single point with band energies (10 atoms, 50 k-points, with a search for the band edges over many further k-points): 7 s on 16 vCPUs (Intel Xeon).", "Together these used 7.1 vCPU-minutes."]}}